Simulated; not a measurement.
{"formula": "Sb3Se2", "space_group": "R-3m", "property": "plasma frequency and Fermi velocity", "method": {"name": "r²SCAN+rVV10", "program": "The DFT code and BoltzTraP2 26.3.1", "known_error": "In our tests on 28 metals, its plasma frequencies missed the measured ones by 13% in the median and were mostly too high, most of all in the magnets Fe and FeSn, at 1.7 and 2.6 times the measured."}, "notes": ["BoltzTraP2 interpolated the bands from 515 irreducible k-points. The sums over the Fermi surface are at 300 K, without spin–orbit coupling. The plasma frequency is Drude's, unscreened. All electrons are taken to have one mean free path λ, which isn't calculated. Correlations that make electrons heavier are left out."], "structure": {"cell": {"a": 4.086, "c": 28.74}, "sites": [["Sb", "3a", 0, 0, 0], ["Sb", "6c", 0, 0, 0.1949], ["Se", "6c", 0, 0, 0.3903]], "relaxed_in": "r²SCAN+rVV10", "starting_structure": "a calculated one from the Alexandria database"}, "values": {"plasma_frequency_eV": 4.13, "rms_fermi_velocity_1e5_m_per_s": 5.53, "resistivity_times_mean_free_path_1e-16_ohm_m2": 17.1, "lowest_plasma_frequency_eV": 4.12, "highest_plasma_frequency_eV": 4.14, "resistivity_times_mean_free_path_along_best_axis_1e-16_ohm_m2": 16.7, "resistivity_times_mean_free_path_along_worst_axis_1e-16_ohm_m2": 17.4}, "ground_state": {"method": "r²SCAN+rVV10", "program": "dft", "energy_above_hull_meV_per_atom": 68, "magnetic_order": "none"}, "notes_on_the_results": {"notes": ["The plasma frequency is 4.12 eV in the ab plane and 4.14 along c, with a root mean square of 4.13. On their own k-mesh, these sums have 0.59 states per eV and atom at the Fermi level.", "The resistivity times λ is 17.4 × 10⁻¹⁶ Ω m² in the ab plane and 16.7 along c, with a harmonic mean of 17.1."]}, "run_times": {"this_property": ["r²SCAN+rVV10 single point with band energies (5 atoms, 392 k-points, bands at 72 k-points): 11 s on 4 vCPUs (AMD EPYC).", "r²SCAN+rVV10 single point with band energies, 4 runs (5 atoms, 392 k-points): from 7 s (bands at 198 k-points) to 11 s (bands at 320 k-points) on 16 vCPUs (AMD EPYC), summing to 36 s.", "BoltzTraP2, band interpolation and Boltzmann transport, 3 runs (5 atoms): from 5 s (3 bands, 72 irreducible k-points) to 7 s (4 bands, 515 irreducible k-points) on 4 vCPUs (AMD EPYC), summing to 17 s.", "Together these used 11 vCPU-minutes."]}}